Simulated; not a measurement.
{"formula": "Rb4Mg3MnF12", "space_group": "Im-3m", "property": "band gap", "method": {"name": "HSE06, without phonons or spin–orbit coupling", "program": "dft"}, "notes": ["Whether the gap is direct is left open, since the calculated cell is nearly 4 copies of a smaller one, whose bands it folds together.", "Excitations within a partly filled d shell can absorb light far below this gap.", "The remaining notes are on the crystal's structure and ground state.", "r²SCAN+U can choose the wrong magnetic order, or give one to a crystal that really has none."], "caution": "The crystal's structure or ground state is in some doubt; see the notes after the results.", "structure": {"cell": {"a": 8.209}, "sites": [["Rb", "8c", 0.25, 0.25, 0.25], ["Mg", "6b", 0, 0.5, 0.5], ["Mn", "2a", 0, 0, 0], ["F", "12d", 0.25, 0, 0.5], ["F", "12e", 0.2586, 0, 0]], "relaxed_in": "r²SCAN+U (U = 1.7 eV on Mn)", "starting_structure": "a calculated one from the Alexandria database"}, "values": {"band_gap_eV": 6.37, "gap_type": null, "least_direct_gap_eV": null, "sizes_of_the_largest_moments_within_atomic_spheres_μB": {"Mn": 4.28}}, "ground_state": {"method": "r²SCAN+U", "program": "dft", "energy_above_hull_meV_per_atom": 2, "band_gap_eV": 5.31, "magnetic_order": "ferromagnetic", "kind_of_order_is_decided_in_this_method": false}, "notes_on_the_results": {"notes": ["The remaining notes are on the crystal's structure and ground state.", "The magnetic order is undecided, since the lowest states are too close to rank with confidence. The spins lie 7.1 Å or more apart and hardly couple, so they would be paramagnetic at all but the lowest temperatures.", "The gap depends on the order: in r²SCAN+U and on the same k-points, another state, with opposed spins and no net moment, has a gap that is 0.16 eV wider."], "on_the_method": {"known_error": "We have no test on such salts of divalent manganese, and in our tests on ten ionic halides without moments, to which it gave 4 to 6 eV, HSE06 was 1.1 to 2.6 eV narrower than the measured band gap."}}, "run_times": {"this_property": ["HSE06 single point with band energies (20 atoms, 3×3×3 k-mesh, bands at 3 k-points, spin-polarised): 40 s on 16 vCPUs (Intel Xeon)."]}}